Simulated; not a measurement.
{"formula": "Na2NiSi4O10", "space_group": "P-1", "property": "magnetic ordering temperature, exchange couplings and magnons", "method": {"name": "r²SCAN+U (U = 2.4 eV on Ni) fit to collinear orders' energies, with a classical Monte Carlo", "program": "The DFT code and UppASD 6.0.2", "known_error": "On oxides and fluorides with a U it was mostly too low, and came within a quarter of the measured ordering temperature for 7 of 9 in our first test but only 1 of 11 in a second, where it gave 0.1 to 2 times the measured one, and it was far too high for a ferromagnetic iodide."}, "notes": ["These values belong to the calculated collinear order, which may well not be the real one, and another order would have others.", "The couplings are from the energies of collinear orders, with the relaxed crystal held. 17 runs were made, in cells of up to 68 atoms. The k-meshes have 12 to 24 points.", "The model leaves out anisotropy, which can hold a collinear order against a small gain.", "The Curie–Weiss temperature is much rougher than an ordering temperature, and can have the wrong sign where couplings compete.", "A coupling's neighbours are the number of such pairs that an atom of its first site has, on average.", "With the same couplings, quantum spins S would have mean-field and Curie–Weiss temperatures (S + 1)/S times as large as these classical ones.", "With a U the couplings and magnons may still be too strong. Classical spins order too low, which can hide that in the temperature.", "The remaining notes are on the crystal's structure and ground state.", "In our tests on oxides of divalent Mn or Ni, the gap in r²SCAN with a U was mostly too narrow, by up to 1.8 eV.", "r²SCAN+U can choose the wrong magnetic order, or give one to a crystal that really has none."], "caution": "Some of these results are doubtful; see the notes after them.", "structure": {"cell": {"a": 6.95, "b": 7.613, "c": 9.761, "alpha": 101.11, "beta": 103.01, "gamma": 115.61}, "sites": [["Na", "2i", 0.1608, 0.256, 0.4778], ["Na", "2i", 0.2422, 0.7757, 0.9206], ["Ni", "2i", 0.2459, 0.1863, 0.0765], ["Si", "2i", 0.1056, 0.8593, 0.2397], ["Si", "2i", 0.2592, 0.5584, 0.3035], ["Si", "2i", 0.3111, 0.1195, 0.7491], ["Si", "2i", 0.4104, 0.7882, 0.6396], ["O", "2i", 0.0672, 0.8917, 0.081], ["O", "2i", 0.0772, 0.1286, 0.6838], ["O", "2i", 0.0886, 0.6358, 0.2267], ["O", "2i", 0.1533, 0.3183, 0.2292], ["O", "2i", 0.2483, 0.8946, 0.6386], ["O", "2i", 0.2881, 0.5999, 0.4807], ["O", "2i", 0.3483, 0.04, 0.3655], ["O", "2i", 0.3835, 0.1387, 0.9188], ["O", "2i", 0.4441, 0.7124, 0.7775], ["O", "2i", 0.4903, 0.2986, 0.702]], "relaxed_in": "r²SCAN+U (U = 2.4 eV on Ni)", "starting_structure": "a calculated one from the Materials Project"}, "values": {"curie_temperature_K": null, "mean_field_temperature_K": null, "curie_weiss_temperature_K": 4.9, "model_keeps_the_order": false, "magnon_bandwidth_meV": null, "mean_spins_with_what_they_induce_μB": {"Ni": 2.0}, "chief_couplings": [{"pair": "Ni–Ni", "distance_Å": 3.11, "neighbours": 1, "J_meV": 1.36}, {"pair": "Ni–Ni", "distance_Å": 6.95, "neighbours": 2, "J_meV": -0.04}, {"pair": "Ni–Ni", "distance_Å": 7.79, "neighbours": 1, "J_meV": -0.03}]}, "ground_state": {"method": "r²SCAN+U", "program": "dft", "energy_above_hull_meV_per_atom": 7, "magnetic_order": "ferromagnetic", "kind_of_order_is_decided_in_this_method": false}, "notes_on_the_results": {"notes": ["They are fitted to E = −Σ J e·e over pairs of unit vectors, so a positive J favours parallel spins. There are 6 couplings, out to 7.8 Å, which take in those of longer bonds. Of the couplings, 3 are too small to tell from none, and taken as none. The fit misses the energies by 0.02 meV per spin, where those energies span 1.5 meV per spin. One of the orders lies 0.11 meV per spin below the calculated order.", "All of one atom's couplings add up to: Ni +1.26 meV.", "Cooled in UppASD, the model ends in a spiral or canted state, 0.10 meV per spin below this order. That gain is 14.0% of the cooled state's energy. In that state the Ni–Ni pairs at 6.95 Å that are parallel in this order have a mean cosine of −1.00, and the Ni–Ni pairs at 7.79 Å that are parallel in this order have a mean cosine of −1.00.", "In a classical Monte Carlo (UppASD) the cooled state orders at 0.30 K, against 5.6 K in mean field. Since that state isn't the collinear order that was calculated, neither of its temperatures is given as a value. In one direction its order has next to no stiffness, since its layers or chains are hardly coupled or since couplings cancel, and a lone layer or chain of such spins never quite orders. So the Monte Carlo's figure is only an estimate: the temperature at which the order spreads across the finite sample that was simulated, or across one of its layers. Whether and where the real crystal orders would depend on its anisotropy and on quantum fluctuations, which are left out.", "The remaining notes are on the crystal's structure and ground state.", "The magnetic order is undecided, since the lowest states are too close to rank with confidence.", "The gap depends on the order: in r²SCAN+U and on the same k-points, another state, with opposed spins and no net moment, has a gap that is 0.07 eV wider."]}, "run_times": {"this_property": ["r²SCAN+U single point, 17 runs (spin-polarised): from 16 s (34 atoms, 24 k-points) to 35 s (68 atoms, 18 k-points) on 16 vCPUs (AMD EPYC), summing to 7.0 min.", "UppASD, classical Heisenberg Monte Carlo temperature scan with the model's ground state (2 spins and 4 couplings per cell, supercells of some thousands of spins): 42 s on 16 vCPUs (AMD EPYC).", "Together these used 2.0 vCPU-hours."]}}